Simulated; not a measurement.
{"series": "α-In₂Se₃ (fourfold side up) on α-In₂Se₃ (fourfold side down), antiparallel", "what_changes": "the biaxial strain", "about": "These values are gathered from the members' own records, and the series may have further members that aren't given here. A pair of members is compared in the methods that have both. The methods disagree on it if two put it in opposite orders, each by more than any stated margin, and it's otherwise too close to tell if one is within that margin. Signs are counted likewise. A percentage is null where the mean size is within the margin. Agreement between methods doesn't show that they're right.", "quantities": [{"quantity": "the size of the change in the potential's step between the two hollow stackings, in mV"}, {"quantity": "the barrier to sliding out of the lower hollow, in meV per cell"}, {"quantity": "the binding energy, in meV/Å²"}, {"quantity": "the spacing in the lower hollow, in Å", "methods_and_checks": ["Plane-wave PAW DFT in VASP, for free-standing layers with static nuclei, each in its method's own structure. Any values in HSE06 or the RPA are instead single points on the r²SCAN+rVV10 structures. Each layer's type of structure is assumed, and it may never have been made in that form. r²SCAN+rVV10's steps are 10% off measured ones in bilayers and 20% in thicker stacks, for BN and dichalcogenides. It puts MoS₂'s above those of WS₂, MoSe₂ and WSe₂, where the one study of all four puts it lowest. Barriers, binding energies and gaps weren't checked against measurements, and the one wall's width that was is 51% too large. "], "members": [{"member": "−4% strain", "note": "Its own record lists a doubt.", "r²SCAN+rVV10": 3.151}, {"member": "−2% strain", "note": "Its own record lists a doubt.", "r²SCAN+rVV10": 3.114}, {"member": "−1% strain", "note": "Its own record lists a doubt.", "r²SCAN+rVV10": 3.095}, {"member": "0% strain", "note": "Its own record lists a doubt.", "r²SCAN+rVV10": 3.073}, {"member": "+1% strain", "r²SCAN+rVV10": 3.045}, {"member": "+2% strain", "r²SCAN+rVV10": 3.018}, {"member": "+4% strain", "note": "In rev-vdW-DF2, rev-vdW-DF2 with spin–orbit coupling, optB86b-vdW and LDA a gap is under 0.15 eV, or closed. So small a gap is rough, since the k-mesh and the smearing can move it by a few hundredths of an eV or more. Its own record lists a doubt.", "r²SCAN+rVV10": 2.956}], "agreement": {"margin": 0.005, "all methods": {"on_each_member's_sign": {"agree": 7, "disagree": 0}, "on_each_pair's_order": {"agree": 21, "disagree": 0}}}}, {"quantity": "the gap in the hollow that is lower in r²SCAN+rVV10, in eV", "methods_and_checks": ["Plane-wave PAW DFT in VASP, for free-standing layers with static nuclei, each in its method's own structure. Any values in HSE06 or the RPA are instead single points on the r²SCAN+rVV10 structures. Each layer's type of structure is assumed, and it may never have been made in that form. r²SCAN+rVV10's steps are 10% off measured ones in bilayers and 20% in thicker stacks, for BN and dichalcogenides. It puts MoS₂'s above those of WS₂, MoSe₂ and WSe₂, where the one study of all four puts it lowest. Barriers, binding energies and gaps weren't checked against measurements, and the one wall's width that was is 51% too large. "], "members": [{"member": "−4% strain", "note": "Its own record lists a doubt.", "r²SCAN+rVV10": 1.022, "HSE06": 1.382}, {"member": "−2% strain", "note": "Its own record lists a doubt.", "r²SCAN+rVV10": 1.063, "HSE06": 1.417}, {"member": "−1% strain", "note": "Its own record lists a doubt.", "r²SCAN+rVV10": 1.05, "HSE06": 1.402}, {"member": "0% strain", "note": "Its own record lists a doubt.", "r²SCAN+rVV10": 1.02, "HSE06": 1.369}, {"member": "+1% strain", "r²SCAN+rVV10": 0.95, "HSE06": 1.315}, {"member": "+2% strain", "r²SCAN+rVV10": 0.821, "HSE06": 1.183}, {"member": "+4% strain", "note": "In rev-vdW-DF2, rev-vdW-DF2 with spin–orbit coupling, optB86b-vdW and LDA a gap is under 0.15 eV, or closed. So small a gap is rough, since the k-mesh and the smearing can move it by a few hundredths of an eV or more. Its own record lists a doubt.", "r²SCAN+rVV10": 0.554, "HSE06": 0.908}]}, {"quantity": "a lone shear wall's width in the continuum model, in nm", "methods_and_checks": ["Plane-wave PAW DFT in VASP, for free-standing layers with static nuclei, each in its method's own structure. Any values in HSE06 or the RPA are instead single points on the r²SCAN+rVV10 structures. Each layer's type of structure is assumed, and it may never have been made in that form. r²SCAN+rVV10's steps are 10% off measured ones in bilayers and 20% in thicker stacks, for BN and dichalcogenides. It puts MoS₂'s above those of WS₂, MoSe₂ and WSe₂, where the one study of all four puts it lowest. Barriers, binding energies and gaps weren't checked against measurements, and the one wall's width that was is 51% too large. "], "members": [{"member": "−4% strain", "note": "Its own record lists a doubt.", "r²SCAN+rVV10": 4.01}, {"member": "−2% strain", "note": "Its own record lists a doubt.", "r²SCAN+rVV10": 3.74}, {"member": "−1% strain", "note": "Its own record lists a doubt."}, {"member": "0% strain", "note": "Its own record lists a doubt.", "r²SCAN+rVV10": 3.51}, {"member": "+1% strain", "r²SCAN+rVV10": 3.42}, {"member": "+2% strain", "r²SCAN+rVV10": 3.26}, {"member": "+4% strain", "note": "In rev-vdW-DF2, rev-vdW-DF2 with spin–orbit coupling, optB86b-vdW and LDA a gap is under 0.15 eV, or closed. So small a gap is rough, since the k-mesh and the smearing can move it by a few hundredths of an eV or more. Its own record lists a doubt.", "r²SCAN+rVV10": 2.82}]}]}